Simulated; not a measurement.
{"formula": "YGe3", "space_group": "Cmcm", "property": "core-level shift in X-ray photoemission", "of": {"line": "Ge 3d", "reference": "germanium, in space group 227"}, "method": {"name": "r²SCAN without spin–orbit coupling, with a core electron lifted to the Fermi level on one atom in a supercell of 72 atoms, and the valence electrons relaxed (ΔSCF). Our own script subtracts the reference crystal's result", "program": "VASP 6.6.1, with our DFT code and pydefect 0.10.1 for a charged supercell's images", "known_error": "In our tests on 43 lines of metals it missed the measured shifts by 0.3 eV on average, and Pd's and Pt's in intermetallics were about 0.6 too high."}, "notes": ["The reference is counted from its valence band's top, so the shift is higher than it would be from its Fermi level, by up to its gap. The reference's hole is corrected for its periodic images, and that is subtracted with it.", "The sites of Ge are numbered as the structure lists them, and a value without a site is the mean over its atoms.", "A positive shift is a higher binding energy than the reference's. The initial-state part is from the level's depth in the ground state, and the screening part is positive where the hole is screened less well than in the reference. Satellites, vibrations and surfaces are left out.", "The level's depth is from the crystal's own cell, and the screening part from two runs of the supercell with the same settings, with the hole and without. There the hole's atom is a species of its own, and the others may have softer PAW files.", "The reference was calculated at its measured structure."], "structure": {"cell": {"a": 4.016, "b": 21.129, "c": 3.896}, "sites": [["Y", "4c", 0, 0.0838, 0.25], ["Ge", "4c", 0, 0.4623, 0.25], ["Ge", "4c", 0, 0.6904, 0.25], ["Ge", "4c", 0, 0.8074, 0.25]], "relaxed_in": "r²SCAN", "starting_structure": "a calculated one from the Materials Project"}, "values": {"binding_energy_from_the_fermi_level_eV": 28.71, "binding_energy_shift_eV": -0.65, "initial_state_part_eV": -0.34, "screening_part_eV": -0.32, "binding_energy_from_the_fermi_level_by_site_eV": {"Ge1": 28.57, "Ge2": 28.78, "Ge3": 28.77}, "binding_energy_shift_by_site_eV": {"Ge1": -0.79, "Ge2": -0.58, "Ge3": -0.59}, "initial_state_part_by_site_eV": {"Ge1": -0.57, "Ge2": -0.22, "Ge3": -0.21}, "screening_part_by_site_eV": {"Ge1": -0.22, "Ge2": -0.36, "Ge3": -0.38}, "counted_from": "the Fermi level", "reference_counted_from": "the valence band's top"}, "ground_state": {"method": "r²SCAN", "program": "our DFT code", "energy_above_hull_meV_per_atom": 43, "magnetic_order": "none"}, "run_times": {"this_property": ["Our DFT code, r²SCAN DFPT permittivity and Born charges with their ground state (2 atoms, 9×9×9 k-mesh, 12×12×12 non-uniform k-mesh for the field's response in a reduced basis): 34 s on 4 vCPUs (Intel Xeon).", "pydefect, image-charge correction: 2 s on 4 vCPUs (AMD EPYC).", "Its runs, timed or not, include those on its reference."]}}